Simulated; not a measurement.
{"series": "Loss of H from MH2F2 as a radical, in the gas", "what_changes": "the central atom, M", "about": "These values are gathered from the members' own records, and the series may have further members that aren't given here. A pair of members is compared in the methods that have both. The methods disagree on it if two put it in opposite orders, each by more than any stated margin, and it's otherwise too close to tell if one is within that margin. Signs are counted likewise. A percentage is null where the mean size is within the margin. Agreement between methods doesn't show that they're right.", "quantities": [{"quantity": "the reaction's enthalpy at 298 K, in kJ/mol", "methods_and_checks": ["Single points, in Gaussian bases, on PBE0-D3(BJ) structures, with shared vibrational and spin–orbit terms. CCSD(T) is in a triple-zeta basis, with MP2's correction to quadruple zeta. A member may never have been made. The check that follows covers only the members that are marked as within it. On 36 measured main-group bond enthalpies (nearly all to H, halogens or alkyls, and none of them to Ga or In), ωB97M-V is off by a mean of 10 kJ/mol (3.1%), and passes the marks that were set beforehand."], "members": [{"member": "CH2F2", "note": "It's within the check.", "ωB97M-V": 422.7, "PBE0-D3(BJ)": 405.2, "r²SCAN-D4": 399.9, "ωB97M(2)": 423.9, "CCSD(T)": 425.2}, {"member": "SiH2F2", "note": "It's within the check.", "ωB97M-V": 403.8, "PBE0-D3(BJ)": 380.8, "r²SCAN-D4": 382.0, "ωB97M(2)": 403.5, "CCSD(T)": 405.6}, {"member": "GeH2F2", "note": "It's within the check.", "ωB97M-V": 345.0, "PBE0-D3(BJ)": 335.4, "r²SCAN-D4": 335.2, "ωB97M(2)": 351.8, "CCSD(T)": 358.9}, {"member": "SnH2F2", "note": "It's within the check.", "ωB97M-V": 305.2, "PBE0-D3(BJ)": 292.8, "r²SCAN-D4": 290.7, "ωB97M(2)": 307.4, "CCSD(T)": 311.4}], "agreement": {"margin": 4.0, "all methods": {"on_each_member's_sign": {"agree": 4, "disagree": 0}, "on_each_pair's_order": {"agree": 6, "disagree": 0}}, "PBE0-D3(BJ) against ωB97M-V": {"on_each_member's_sign": {"agree": 4, "disagree": 0}, "on_each_pair's_order": {"agree": 6, "disagree": 0}, "mean_difference": -15.6, "mean_absolute_difference_as_percent_of_the_mean_size": 4.2, "mean_absolute_difference_in_changes_between_members_as_percent_of_their_mean_size": 11.0}, "r²SCAN-D4 against ωB97M-V": {"on_each_member's_sign": {"agree": 4, "disagree": 0}, "on_each_pair's_order": {"agree": 6, "disagree": 0}, "mean_difference": -17.2, "mean_absolute_difference_as_percent_of_the_mean_size": 4.7, "mean_absolute_difference_in_changes_between_members_as_percent_of_their_mean_size": 11.3}, "ωB97M(2) against ωB97M-V": {"on_each_member's_sign": {"agree": 4, "disagree": 0}, "on_each_pair's_order": {"agree": 6, "disagree": 0}, "mean_difference": 2.47, "mean_absolute_difference_as_percent_of_the_mean_size": 0.7, "mean_absolute_difference_in_changes_between_members_as_percent_of_their_mean_size": 5.4}, "CCSD(T) against ωB97M-V": {"on_each_member's_sign": {"agree": 4, "disagree": 0}, "on_each_pair's_order": {"agree": 6, "disagree": 0}, "mean_difference": 6.1, "mean_absolute_difference_as_percent_of_the_mean_size": 1.7, "mean_absolute_difference_in_changes_between_members_as_percent_of_their_mean_size": 9.7}}}, {"quantity": "the length of the bond that breaks, in Å", "methods_and_checks": ["Relaxed in PBE0-D3(BJ), in the DFT code. On 33 measured gas-phase bond lengths, PBE0-D3(BJ) is off by a mean of 0.009 Å (0.5%), and passes the marks that were set beforehand."], "members": [{"member": "CH2F2", "PBE0-D3(BJ)": 1.092}, {"member": "SiH2F2", "PBE0-D3(BJ)": 1.473}, {"member": "GeH2F2", "PBE0-D3(BJ)": 1.518}, {"member": "SnH2F2", "PBE0-D3(BJ)": 1.695}]}]}